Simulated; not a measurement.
{"material": "amorphous Y₂O₃ on InGaP₂", "family": "amorphous insulators on silicon, germanium and other cubic channels", "design": {"channel": "InGaP2", "host": "Y", "guest": null, "share": 0.3, "nitrogen": 0}, "what": "one periodic stack of amorphous Y₂O₃ and InGaP₂(001), with two interfaces", "formula": "Ga24In24Y50O87P40", "method": "A stack is periodic, with two abrupt interfaces on InGaP₂(001), and has no native oxide, interlayer, hydrogen or fixed charge. Both of the channel's faces end in Ga and In. The insulator has just enough extra anions to take the electrons of the faces' cut bonds. The channel is an unstrained, ordered cell of eight atoms, and not a random alloy. The insulator was melted and quenched between the faces by the learned potential PET-MAD, with every mass set to 25 u, under restraints that keep the channel whole, its back bonds free of anions, the anions apart and the film unpolarised. Then r²SCAN relaxed it for up to about eight steps at one k-point, with the channel's inner planes held, and lined up the two sides by the potentials at their atoms. The insulator's edges are medians over 6 cells of the glass alone, which PET-MAD quenched and r²SCAN relaxed. They are from PBE0 with 1/ε∞ of exact exchange, in one snapshot of PET-MAD's zero-point and 300 K vibrations. The channel's edges are HSE06's at r²SCAN's lattice, with the valence edge raised as spin–orbit coupling raises r²SCAN's. The code is our DFT code, but for the channel's lattice and spin–orbit shift and the glass's ε∞, which are VASP's.", "check_against_measurements": {"summary": "This method failed its check, against internal photoemission from one group on 12 channels and photoemission from seven groups on silicon. Between channels, a change in the insulator's conduction edge over the channel's valence edge was 0.68 eV off (root mean square), where 0.5 was allowed and predicting no change gives 0.70. A change of insulator was 0.69 eV off for electrons, against 0.64, and 0.87 for holes, against 0.92. Without silica, both were about twice as far off as predicting no change. Against internal photoemission, the conduction edges of insulators other than silica lay 0.5 eV too low on silicon, on average, and 0.5 eV too high on germanium. Barriers for holes were 0.7 eV too high on average, and Al₂O₃'s and HfO₂'s on silicon 0.9 to 2.3 eV too high. Nine of the alloy channels weren't compared, SiGe among them. The channel's gap, which the barrier for electrons subtracts, is unchecked, as are the density, the permittivity and the bonds.", "properties": {}}, "caveats": ["The potential feels no long-range field, and it sets where the ions near the interface end up, and so the interface's dipole. Melting eight pairs again in r²SCAN moved their mean barriers by up to 0.7 eV, and the standard errors leave that out.", "A stack has a gap if r²SCAN gives it over 0.3 eV at its one k-point. The others are averaged in, and the mean is unsound if they are the majority.", "By our own rule, a cell is partly crystallised if its cations' strongest Bragg peak is over half a perfect crystal's. Glassy ones have 0.15 to 0.4 of it, and some lie between.", "The hybrid's gaps of these glasses can miss those of real films by about 2 eV either way. Silica's is 9.9 eV against a measured 8.9 (Afanas'ev and Stesmans, 2000)."], "this_stack": {"electron_barrier_ev": 1.413, "hole_barrier_ev": 2.31, "r2scan_gap_at_one_k_point_ev": 2.128}, "mean_of_all_stacks": {"electron_barrier_ev": 1.653, "hole_barrier_ev": 2.069, "percent_with_a_gap": 100.0}, "partly_crystallised": false, "strongest_bragg_peak_of_the_cations": 0.288, "mean_atom_of_the_channel_faces": {"bonds_to_insulator_anions": 2.125, "bonds_to_insulator_cations": 0.125, "bonds_along_the_face": 0.0, "share_with_under_four_bonds": 0.0}, "largest_force_left_ev_angstrom": 0.063, "quench_ps": 13.8, "structure_from_learned_potential": {"lattice_angstrom": [[11.355, 0.0, 0.0], [0.0, 11.355, 0.0], [0.0, 0.0, 33.134]], "sites_fractional": [["Ga", 0.0043, 0.9942, 0.4228], ["In", 0.2579, 0.2213, 0.4507], ["Ga", 0.0276, 0.5131, 0.4255], ["In", 0.236, 0.7582, 0.4362], ["Ga", 0.5312, 0.9903, 0.4185], ["In", 0.7071, 0.2154, 0.4274], ["Ga", 0.4828, 0.4696, 0.4252], ["In", 0.7966, 0.7845, 0.4346], ["P", 0.1294, 0.3616, 0.39], ["P", 0.3845, 0.1205, 0.3907], ["P", 0.1214, 0.8711, 0.3832], ["P", 0.3823, 0.6316, 0.391], ["P", 0.6109, 0.3657, 0.3829], ["P", 0.8839, 0.1338, 0.3881], ["P", 0.6461, 0.8641, 0.3817], ["P", 0.8942, 0.6316, 0.3873], ["Ga", 0.0057, 0.2594, 0.3441], ["In", 0.255, 0.0041, 0.3434], ["Ga", 0.0015, 0.7497, 0.3418], ["In", 0.2495, 0.4999, 0.3454], ["Ga", 0.4924, 0.2434, 0.3426], ["In", 0.7595, 0.0082, 0.3405], ["Ga", 0.5018, 0.7479, 0.3443], ["In", 0.7541, 0.5036, 0.3447], ["P", 0.1144, 0.125, 0.2999], ["P", 0.3856, 0.375, 0.2999], ["P", 0.1144, 0.625, 0.2999], ["P", 0.3856, 0.875, 0.2999], ["P", 0.6144, 0.125, 0.2999], ["P", 0.8856, 0.375, 0.2999], ["P", 0.6144, 0.625, 0.2999], ["P", 0.8856, 0.875, 0.2999], ["Ga", 0.0, 0.0, 0.257], ["In", 0.25, 0.25, 0.257], ["Ga", 0.0, 0.5, 0.257], ["In", 0.25, 0.75, 0.257], ["Ga", 0.5, 0.0, 0.257], ["In", 0.75, 0.25, 0.257], ["Ga", 0.5, 0.5, 0.257], ["In", 0.75, 0.75, 0.257], ["P", 0.1144, 0.375, 0.2142], ["P", 0.3856, 0.125, 0.2142], ["P", 0.1144, 0.875, 0.2142], ["P", 0.3856, 0.625, 0.2142], ["P", 0.6144, 0.375, 0.2142], ["P", 0.8856, 0.125, 0.2142], ["P", 0.6144, 0.875, 0.2142], ["P", 0.8856, 0.625, 0.2142], ["Ga", 0.0, 0.25, 0.1713], ["In", 0.25, 0.0, 0.1713], ["Ga", 0.0, 0.75, 0.1713], ["In", 0.25, 0.5, 0.1713], ["Ga", 0.5, 0.25, 0.1713], ["In", 0.75, 0.0, 0.1713], ["Ga", 0.5, 0.75, 0.1713], ["In", 0.75, 0.5, 0.1713], ["P", 0.1144, 0.125, 0.1285], ["P", 0.3856, 0.375, 0.1285], ["P", 0.1144, 0.625, 0.1285], ["P", 0.3856, 0.875, 0.1285], ["P", 0.6144, 0.125, 0.1285], ["P", 0.8856, 0.375, 0.1285], ["P", 0.6144, 0.625, 0.1285], ["P", 0.8856, 0.875, 0.1285], ["Ga", 0.997, 0.0049, 0.0851], ["In", 0.2499, 0.2496, 0.0876], ["Ga", 0.9908, 0.5092, 0.0857], ["In", 0.2463, 0.7544, 0.0863], ["Ga", 0.5004, 0.0022, 0.0848], ["In", 0.7497, 0.2552, 0.0824], ["Ga", 0.504, 0.4974, 0.0851], ["In", 0.7456, 0.7573, 0.0832], ["P", 0.118, 0.3881, 0.048], ["P", 0.3767, 0.1209, 0.0439], ["P", 0.1084, 0.8748, 0.042], ["P", 0.386, 0.6279, 0.0463], ["P", 0.6155, 0.3819, 0.0359], ["P", 0.9005, 0.1393, 0.0405], ["P", 0.6177, 0.8919, 0.0367], ["P", 0.8785, 0.6319, 0.0371], ["Ga", 0.0451, 0.2569, 0.0004], ["In", 0.2309, 0.0051, 0.999], ["Ga", 0.9765, 0.7803, 0.9962], ["In", 0.2478, 0.5038, 0.0043], ["Ga", 0.4595, 0.2714, 0.0022], ["In", 0.7643, 0.0266, 0.994], ["Ga", 0.4943, 0.7494, 0.0036], ["In", 0.7276, 0.5366, 0.9891], ["O", 0.9386, 0.4049, 0.8774], ["O", 0.7411, 0.8571, 0.9031], ["O", 0.2831, 0.7679, 0.6189], ["Y", 0.6049, 0.1796, 0.633], ["Y", 0.8045, 0.3482, 0.7012], ["O", 0.5823, 0.6429, 0.9686], ["O", 0.7406, 0.9987, 0.6132], ["O", 0.4779, 0.3043, 0.6104], ["O", 0.6349, 0.705, 0.7883], ["O", 0.3769, 0.395, 0.9781], ["Y", 0.5928, 0.2248, 0.9113], ["Y", 0.4272, 0.9843, 0.5005], ["O", 0.9296, 0.4616, 0.4662], ["O", 0.5896, 0.1006, 0.4582], ["Y", 0.6705, 0.6048, 0.6722], ["Y", 0.1651, 0.413, 0.5887], ["Y", 0.5561, 0.7962, 0.9124], ["O", 0.0108, 0.0567, 0.6292], ["Y", 0.893, 0.1271, 0.5835], ["O", 0.7346, 0.7051, 0.4875], ["O", 0.8171, 0.6768, 0.7177], ["O", 0.3782, 0.3776, 0.4541], ["O", 0.0943, 0.6033, 0.8685], ["O", 0.1537, 0.5693, 0.5466], ["Y", 0.3655, 0.6488, 0.6637], ["Y", 0.6378, 0.1116, 0.7311], ["Y", 0.0727, 0.2148, 0.6608], ["O", 0.3865, 0.6785, 0.8889], ["O", 0.9058, 0.3895, 0.7771], ["O", 0.2139, 0.688, 0.7104], ["Y", 0.4377, 0.5383, 0.9347], ["Y", 0.26, 0.5519, 0.761], ["Y", 0.5658, 0.933, 0.5906], ["O", 0.1431, 0.3306, 0.4868], ["Y", 0.0072, 0.653, 0.517], ["Y", 0.4669, 0.6601, 0.8285], ["O", 0.0671, 0.6052, 0.7758], ["Y", 0.7319, 0.7902, 0.8416], ["O", 0.6646, 0.4887, 0.7228], ["O", 0.4078, 0.7934, 0.9596], ["O", 0.536, 0.8694, 0.8484], ["Y", 0.8711, 0.9858, 0.6706], ["O", 0.5615, 0.4152, 0.9095], ["O", 0.8972, 0.8882, 0.8305], ["Y", 0.9775, 0.2528, 0.4783], ["O", 0.0448, 0.8491, 0.763], ["O", 0.4668, 0.0487, 0.6239], ["Y", 0.5341, 0.3933, 0.7595], ["O", 0.0828, 0.8097, 0.5413], ["O", 0.818, 0.5333, 0.9358], ["O", 0.6732, 0.438, 0.8114], ["O", 0.1647, 0.1688, 0.977], ["O", 0.9785, 0.309, 0.6007], ["O", 0.9928, 0.3489, 0.6976], ["O", 0.177, 0.372, 0.7936], ["Y", 0.0564, 0.2616, 0.7533], ["O", 0.6216, 0.6498, 0.8745], ["O", 0.0933, 0.099, 0.4538], ["O", 0.9817, 0.0773, 0.8946], ["Y", 0.6088, 0.8234, 0.7386], ["Y", 0.0296, 0.4686, 0.8247], ["O", 0.6961, 0.0747, 0.7978], ["Y", 0.012, 0.7096, 0.7162], ["O", 0.3872, 0.4777, 0.7146], ["Y", 0.3428, 0.1613, 0.5775], ["O", 0.8892, 0.9039, 0.9752], ["O", 0.2242, 0.5731, 0.9474], ["O", 0.7439, 0.2738, 0.8737], ["Y", 0.1263, 0.9913, 0.5175], ["O", 0.4909, 0.8662, 0.4538], ["Y", 0.1695, 0.9148, 0.6392], ["O", 0.257, 0.9644, 0.6961], ["O", 0.5303, 0.7352, 0.691], ["O", 0.9732, 0.0999, 0.7171], ["O", 0.034, 0.7389, 0.945], ["O", 0.8697, 0.5459, 0.5451], ["O", 0.3137, 0.3649, 0.551], ["O", 0.294, 0.1203, 0.505], ["Y", 0.2395, 0.8594, 0.752], ["O", 0.005, 0.841, 0.6686], ["O", 0.4769, 0.8374, 0.5416], ["Y", 0.2727, 0.7519, 0.5538], ["Y", 0.3571, 0.3383, 0.6675], ["Y", 0.9007, 0.9914, 0.7717], ["Y", 0.2271, 0.7656, 0.9179], ["Y", 0.7841, 0.26, 0.8095], ["O", 0.5298, 0.5918, 0.6256], ["O", 0.407, 0.477, 0.806], ["O", 0.2488, 0.0335, 0.7876], ["O", 0.6955, 0.2751, 0.7514], ["O", 0.4615, 0.1781, 0.9565], ["O", 0.4947, 0.9779, 0.7516], ["Y", 0.0323, 0.7442, 0.825], ["Y", 0.0154, 0.5298, 0.9255], ["O", 0.5803, 0.5405, 0.4615], ["O", 0.7563, 0.9473, 0.7249], ["O", 0.9757, 0.1212, 0.5269], ["O", 0.2185, 0.2418, 0.7087], ["O", 0.6352, 0.429, 0.5429], ["Y", 0.7776, 0.5637, 0.774], ["Y", 0.3343, 0.2962, 0.8271], ["O", 0.8596, 0.6338, 0.8307], ["O", 0.2103, 0.1999, 0.8677], ["O", 0.7462, 0.1472, 0.9473], ["O", 0.9286, 0.8909, 0.4569], ["Y", 0.9297, 0.8998, 0.9094], ["Y", 0.5352, 0.7109, 0.4909], ["Y", 0.51, 0.0406, 0.8186], ["O", 0.7666, 0.2858, 0.4832], ["O", 0.751, 0.1728, 0.6767], ["Y", 0.343, 0.1095, 0.7313], ["O", 0.3966, 0.6076, 0.5261], ["O", 0.2272, 0.2509, 0.6229], ["O", 0.4925, 0.211, 0.6952], ["Y", 0.2928, 0.1481, 0.9241], ["O", 0.7322, 0.2333, 0.5784], ["O", 0.2972, 0.4918, 0.6281], ["Y", 0.8988, 0.2374, 0.9135], ["Y", 0.7523, 0.5031, 0.4918], ["Y", 0.8122, 0.4142, 0.5874], ["O", 0.327, 0.7196, 0.7874], ["Y", 0.6229, 0.2419, 0.5249], ["Y", 0.4665, 0.4783, 0.5787], ["O", 0.1166, 0.8668, 0.8695], ["O", 0.2655, 0.8571, 0.4893], ["O", 0.2319, 0.9959, 0.575], ["O", 0.2524, 0.9666, 0.9374], ["O", 0.9713, 0.148, 0.8029], ["Y", 0.2661, 0.4763, 0.4977], ["Y", 0.7268, 0.4849, 0.8775], ["O", 0.7681, 0.4562, 0.6469], ["O", 0.4453, 0.2183, 0.7813], ["Y", 0.1076, 0.0551, 0.8436], ["O", 0.4557, 0.1656, 0.868], ["O", 0.1307, 0.6113, 0.4592], ["O", 0.5245, 0.0883, 0.5477], ["O", 0.9963, 0.3468, 0.9578]]}, "structure_after_r2scan": {"lattice_angstrom": [[11.355, 0.0, 0.0], [0.0, 11.355, 0.0], [0.0, 0.0, 33.134]], "sites_fractional": [["Ga", 0.9982, 0.9908, 0.4212], ["In", 0.2531, 0.2172, 0.4499], ["Ga", 0.0231, 0.5076, 0.4261], ["In", 0.2286, 0.7433, 0.4338], ["Ga", 0.533, 0.9913, 0.4234], ["In", 0.7127, 0.2177, 0.4256], ["Ga", 0.4781, 0.4652, 0.4256], ["In", 0.7945, 0.7788, 0.4366], ["P", 0.1256, 0.3571, 0.3903], ["P", 0.3862, 0.1177, 0.3918], ["P", 0.1184, 0.8673, 0.3826], ["P", 0.3821, 0.6282, 0.3904], ["P", 0.6094, 0.3658, 0.3827], ["P", 0.8829, 0.1315, 0.3858], ["P", 0.642, 0.8622, 0.3843], ["P", 0.8937, 0.6306, 0.3876], ["Ga", 0.0048, 0.2572, 0.3433], ["In", 0.2549, 0.0029, 0.344], ["Ga", 0.9992, 0.7479, 0.3413], ["In", 0.2471, 0.4967, 0.3457], ["Ga", 0.4914, 0.2408, 0.3429], ["In", 0.7539, 0.0024, 0.3409], ["Ga", 0.5014, 0.7482, 0.3446], ["In", 0.7532, 0.5032, 0.3447], ["P", 0.1144, 0.125, 0.2999], ["P", 0.3856, 0.375, 0.2999], ["P", 0.1144, 0.625, 0.2999], ["P", 0.3856, 0.875, 0.2999], ["P", 0.6144, 0.125, 0.2999], ["P", 0.8856, 0.375, 0.2999], ["P", 0.6144, 0.625, 0.2999], ["P", 0.8856, 0.875, 0.2999], ["Ga", 0.0, 0.0, 0.257], ["In", 0.25, 0.25, 0.257], ["Ga", 0.0, 0.5, 0.257], ["In", 0.25, 0.75, 0.257], ["Ga", 0.5, 0.0, 0.257], ["In", 0.75, 0.25, 0.257], ["Ga", 0.5, 0.5, 0.257], ["In", 0.75, 0.75, 0.257], ["P", 0.1144, 0.375, 0.2142], ["P", 0.3856, 0.125, 0.2142], ["P", 0.1144, 0.875, 0.2142], ["P", 0.3856, 0.625, 0.2142], ["P", 0.6144, 0.375, 0.2142], ["P", 0.8856, 0.125, 0.2142], ["P", 0.6144, 0.875, 0.2142], ["P", 0.8856, 0.625, 0.2142], ["Ga", 0.0, 0.25, 0.1713], ["In", 0.25, 0.0, 0.1713], ["Ga", 0.0, 0.75, 0.1713], ["In", 0.25, 0.5, 0.1713], ["Ga", 0.5, 0.25, 0.1713], ["In", 0.75, 0.0, 0.1713], ["Ga", 0.5, 0.75, 0.1713], ["In", 0.75, 0.5, 0.1713], ["P", 0.1144, 0.125, 0.1285], ["P", 0.3856, 0.375, 0.1285], ["P", 0.1144, 0.625, 0.1285], ["P", 0.3856, 0.875, 0.1285], ["P", 0.6144, 0.125, 0.1285], ["P", 0.8856, 0.375, 0.1285], ["P", 0.6144, 0.625, 0.1285], ["P", 0.8856, 0.875, 0.1285], ["Ga", 0.9971, 0.003, 0.085], ["In", 0.2495, 0.2493, 0.0874], ["Ga", 0.9901, 0.5076, 0.0857], ["In", 0.2457, 0.7542, 0.0866], ["Ga", 0.5004, 0.0003, 0.0852], ["In", 0.7501, 0.2538, 0.0822], ["Ga", 0.5042, 0.4953, 0.085], ["In", 0.7457, 0.7556, 0.083], ["P", 0.1125, 0.3824, 0.0477], ["P", 0.3737, 0.1146, 0.0447], ["P", 0.1037, 0.8685, 0.042], ["P", 0.3821, 0.6239, 0.0472], ["P", 0.611, 0.3752, 0.0358], ["P", 0.8982, 0.1341, 0.0403], ["P", 0.613, 0.8854, 0.0371], ["P", 0.8743, 0.6251, 0.0373], ["Ga", 0.0426, 0.2484, 0.9999], ["In", 0.2296, 0.997, 0.9998], ["Ga", 0.9705, 0.7717, 0.9963], ["In", 0.2435, 0.5006, 0.0051], ["Ga", 0.4519, 0.2636, 0.0024], ["In", 0.7598, 0.0168, 0.9955], ["Ga", 0.4893, 0.7411, 0.0032], ["In", 0.721, 0.5284, 0.9891], ["O", 0.924, 0.3861, 0.8772], ["O", 0.73, 0.8362, 0.903], ["O", 0.2615, 0.7482, 0.6206], ["Y", 0.595, 0.1692, 0.6322], ["Y", 0.7891, 0.3234, 0.7022], ["O", 0.5741, 0.6325, 0.9684], ["O", 0.7364, 0.9769, 0.6128], ["O", 0.4619, 0.2881, 0.6109], ["O", 0.6222, 0.682, 0.7882], ["O", 0.3723, 0.3905, 0.98], ["Y", 0.5815, 0.2072, 0.9117], ["Y", 0.3993, 0.9642, 0.5055], ["O", 0.9261, 0.4699, 0.4687], ["O", 0.6013, 0.1055, 0.4584], ["Y", 0.6523, 0.5756, 0.6726], ["Y", 0.1527, 0.3942, 0.5872], ["Y", 0.5457, 0.7794, 0.9121], ["O", 0.0022, 0.0316, 0.6299], ["Y", 0.8838, 0.101, 0.583], ["O", 0.7312, 0.6954, 0.4887], ["O", 0.8088, 0.6377, 0.716], ["O", 0.3704, 0.3747, 0.4531], ["O", 0.0795, 0.5816, 0.8681], ["O", 0.1444, 0.5532, 0.5474], ["Y", 0.348, 0.6258, 0.6638], ["Y", 0.6215, 0.0886, 0.7306], ["Y", 0.0598, 0.1957, 0.659], ["O", 0.3771, 0.6637, 0.8894], ["O", 0.8908, 0.3668, 0.7767], ["O", 0.1994, 0.6698, 0.7114], ["Y", 0.432, 0.5233, 0.9348], ["Y", 0.2483, 0.5312, 0.7614], ["Y", 0.5597, 0.9217, 0.5896], ["O", 0.1346, 0.3244, 0.4877], ["Y", 0.9967, 0.63, 0.5175], ["Y", 0.4557, 0.637, 0.8289], ["O", 0.057, 0.5846, 0.7768], ["Y", 0.7194, 0.7682, 0.8415], ["O", 0.6478, 0.4623, 0.7234], ["O", 0.402, 0.7882, 0.9598], ["O", 0.5267, 0.8494, 0.8476], ["Y", 0.8546, 0.9659, 0.6713], ["O", 0.5526, 0.3975, 0.9103], ["O", 0.8847, 0.8668, 0.8317], ["Y", 0.9744, 0.2394, 0.4799], ["O", 0.029, 0.8267, 0.7643], ["O", 0.4623, 0.0357, 0.6245], ["Y", 0.5176, 0.3679, 0.7591], ["O", 0.0695, 0.7942, 0.54], ["O", 0.8088, 0.5178, 0.9355], ["O", 0.6581, 0.4152, 0.8116], ["O", 0.1624, 0.1598, 0.9774], ["O", 0.9654, 0.2847, 0.6017], ["O", 0.977, 0.324, 0.6975], ["O", 0.1626, 0.349, 0.7929], ["Y", 0.0416, 0.2363, 0.7528], ["O", 0.6099, 0.6293, 0.8746], ["O", 0.0874, 0.0909, 0.4536], ["O", 0.9673, 0.0598, 0.8949], ["Y", 0.5855, 0.8012, 0.7397], ["Y", 0.0154, 0.4465, 0.8242], ["O", 0.684, 0.0512, 0.7979], ["Y", 0.9986, 0.6844, 0.718], ["O", 0.3712, 0.4556, 0.7148], ["Y", 0.3354, 0.15, 0.5748], ["O", 0.8814, 0.8931, 0.975], ["O", 0.2165, 0.5617, 0.9472], ["O", 0.732, 0.2542, 0.8739], ["Y", 0.1109, 0.9689, 0.5128], ["O", 0.4939, 0.8693, 0.4589], ["Y", 0.1491, 0.8869, 0.6443], ["O", 0.2408, 0.9424, 0.6981], ["O", 0.5156, 0.7076, 0.6921], ["O", 0.9537, 0.0767, 0.7182], ["O", 0.0252, 0.7252, 0.9452], ["O", 0.8592, 0.526, 0.5477], ["O", 0.3059, 0.3508, 0.5508], ["O", 0.2896, 0.1189, 0.5028], ["Y", 0.2238, 0.8396, 0.7538], ["O", 0.9886, 0.8192, 0.6716], ["O", 0.4702, 0.8168, 0.5443], ["Y", 0.2609, 0.743, 0.5547], ["Y", 0.3414, 0.318, 0.6667], ["Y", 0.883, 0.9692, 0.7723], ["Y", 0.2187, 0.7541, 0.9192], ["Y", 0.7705, 0.2378, 0.8099], ["O", 0.5094, 0.5646, 0.627], ["O", 0.3915, 0.455, 0.806], ["O", 0.2252, 0.0189, 0.7869], ["O", 0.6801, 0.25, 0.752], ["O", 0.4471, 0.1713, 0.9565], ["O", 0.4765, 0.9577, 0.7527], ["Y", 0.0191, 0.723, 0.8259], ["Y", 0.0056, 0.514, 0.9254], ["O", 0.5738, 0.5322, 0.4633], ["O", 0.7379, 0.9199, 0.725], ["O", 0.9723, 0.105, 0.5275], ["O", 0.2026, 0.2194, 0.7073], ["O", 0.6265, 0.4057, 0.5428], ["Y", 0.7618, 0.5391, 0.7738], ["Y", 0.3183, 0.2749, 0.8269], ["O", 0.8458, 0.6105, 0.8301], ["O", 0.195, 0.1827, 0.8675], ["O", 0.7344, 0.1334, 0.948], ["O", 0.9237, 0.893, 0.4576], ["Y", 0.918, 0.8817, 0.9093], ["Y", 0.5305, 0.7034, 0.4921], ["Y", 0.5, 0.021, 0.8191], ["O", 0.7706, 0.2813, 0.4829], ["O", 0.7359, 0.1467, 0.6776], ["Y", 0.3271, 0.0903, 0.7317], ["O", 0.3895, 0.5949, 0.527], ["O", 0.2142, 0.2278, 0.6206], ["O", 0.4783, 0.1948, 0.6968], ["Y", 0.2828, 0.1318, 0.9231], ["O", 0.7246, 0.208, 0.5766], ["O", 0.272, 0.4706, 0.6302], ["Y", 0.887, 0.2207, 0.9144], ["Y", 0.7445, 0.4907, 0.4928], ["Y", 0.799, 0.3884, 0.5872], ["O", 0.3198, 0.6997, 0.7867], ["Y", 0.6203, 0.2183, 0.5209], ["Y", 0.4584, 0.4594, 0.5766], ["O", 0.1054, 0.8487, 0.8695], ["O", 0.2547, 0.837, 0.487], ["O", 0.2527, 0.9633, 0.5621], ["O", 0.2395, 0.9529, 0.9379], ["O", 0.9544, 0.1264, 0.8031], ["Y", 0.2598, 0.4692, 0.4976], ["Y", 0.7176, 0.465, 0.8772], ["O", 0.7381, 0.4173, 0.6463], ["O", 0.4302, 0.1942, 0.7822], ["Y", 0.0914, 0.0367, 0.8438], ["O", 0.4419, 0.1428, 0.869], ["O", 0.1295, 0.6001, 0.4594], ["O", 0.5167, 0.0735, 0.5472], ["O", 0.9894, 0.3328, 0.9568]]}, "definitions": "The barrier for holes is the channel's valence edge less the insulator's, and that for electrons is the insulator's conduction edge less the channel's. By our own rule, the glass's valence edge passes over one filled level for every 20 anions, which in oxides usually puts it 0.2 to 0.7 eV under the highest, and with nitrogen can put it further. Its conduction edge passes over up to as many empty levels that are spread over fewer than ten atoms.", "run_times": ["r²SCAN and HSE06 on the channel's crystal in our DFT code (8 atoms): 85 s on 16 vCPUs (Intel Xeon).", "melt, quench and vibrations of the glass with PET-MAD, 6 runs (100 atoms): 794 to 1,457 s each on 4 vCPUs (AMD EPYC, Intel Xeon).", "r²SCAN relaxation of the glass in our DFT code, 6 runs (100 atoms): 71 to 793 s each on 16 vCPUs (AMD EPYC, Intel Xeon).", "levels of the glass in our DFT code, once with HSE06 and twice with dielectric-dependent PBE0, 6 runs (100 atoms): 268 to 374 s each on 16 vCPUs (AMD EPYC, Intel Xeon).", "melt and quench of the insulator on the channel with PET-MAD, 10 runs (225 atoms): 661 to 2,100 s each on 16 vCPUs (AMD EPYC, Intel Xeon).", "r²SCAN relaxation of the stack in our DFT code, 10 runs (225 atoms): 204 to 579 s each on 16 vCPUs (AMD EPYC, Intel Xeon)."]}